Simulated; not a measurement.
{"formula": "CuInSe2", "space_group": "I-42m", "property": "electronic permittivity and Born charges", "method": {"name": "HSE06 perturbation theory, with the ions held, on the structure from r²SCAN+rVV10", "program": "dft", "known_error": "In our tests of HSE06 on 19 crystals without moments, the electronic permittivity was typically 2% from the measured one, and at worst 35% too low."}, "notes": ["The indices and the reflectance, at normal incidence, hold well below the gap and above the vibrations, and the polarisability is by Clausius and Mossotti's relation. A single permittivity is a mean over directions, and the single index and the reflectance follow from the mean electronic permittivity. The principal indices are listed lowest first, and the birefringence is their spread.", "Tensors have x along a and y in the plane of a and b, and a Born tensor is that of the atom at its site's listed position, with a row for each direction of the field.", "The structure's stability wasn't tested in HSE06.", "The remaining notes are on the crystal's structure and ground state.", "r²SCAN+rVV10 puts Cu's and Ag's filled d levels too high, so such a compound's gap is typically 0.6 to 1.1 eV too narrow, and can close."], "caution": "Some of these results are doubtful; see the notes after them.", "values": {"electronic_permittivity": 6.45, "refractive_index": 2.54, "principal_refractive_indices": [2.536, 2.542, 2.542], "birefringence": 0.006, "reflectance_below_the_gap": 0.189, "electronic_polarisability_Å3_per_formula_unit": 15.8, "electronic_permittivity_tensor": [[6.46, 0, 0], [0, 6.46, 0], [0, 0, 6.43]], "born_charges_e": [{"site": "Cu", "mean": 0.6, "tensor": [[0.45, -0.21, 0], [-0.21, 0.45, 0], [0, 0, 0.9]]}, {"site": "In", "mean": 2.73, "tensor": [[3.0, -0.38, 0], [0.38, 3.0, 0], [0, 0, 2.19]]}, {"site": "Se", "mean": -1.66, "tensor": [[-1.72, 0.7, -0.2], [0.7, -1.72, -0.2], [-0.2, -0.2, -1.55]]}]}, "measured": ["Measured on CuInSe2 (I-42d): electronic permittivity 8.1 (high frequency).", "Measured on CuInSe2 (I-42d): electronic permittivity 8.1.", "Measured on CuInSe2 (chalcopyrite, I-42d): refractive index 2.9.", "Measured on CuInSe2 (chalcopyrite, I-42d): refractive index 2.7 (at 1400 nm, 300 K)."], "structure": {"cell": {"a": 5.754, "c": 12.373}, "sites": [["Cu", "4e", 0, 0, 0.1001], ["In", "4d", 0, 0.5, 0.25], ["Se", "8i", 0.2231, 0.2231, 0.3831]], "relaxed_in": "r²SCAN+rVV10", "starting_structure": "a calculated one from the Open Quantum Materials Database"}, "ground_state": {"method": "r²SCAN+rVV10", "program": "dft", "energy_above_hull_meV_per_atom": 92, "magnetic_order": "none"}, "notes_on_the_results": {"notes": ["Where the gap without exact exchange is narrow or closed, as it is here, HSE06's electronic permittivity can be far off.", "The remaining notes are on the crystal's structure and ground state.", "The crystal lies 92 meV per atom above another structure of this formula, a measured one (COD 1563481) in space group I-42d."]}, "run_times": {"this_property": ["HSE06 single point (8 atoms, 3×3×3 k-mesh): 14 s on 16 vCPUs (AMD EPYC).", "HSE06 DFPT permittivity and Born charges with their ground state (8 atoms, 3×3×3 k-mesh, further k-points of its own for the field's response): 2.6 min on 16 vCPUs (AMD EPYC).", "Together these used 46 vCPU-minutes."]}}